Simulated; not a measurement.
{"formula": "Ca4MgF10", "space_group": "I4/m", "property": "refractive index and optical absorption", "method": {"name": "r²SCAN by independent particles, moved to HSE06's gap, without excitons, local fields, phonons or spin–orbit coupling", "program": "dft", "known_error": "In our tests on 54 crystals with direct gaps over 1.2 eV, it missed the refractive index measured below the gap by 3% on average, while Abbe numbers were about a quarter too high, and absorption near the edge was often only half the measured."}, "notes": ["The onsets rest on HSE06's gap, which is too narrow in such halides, and leave out excitons, which lower a real edge and so take back part of that error. In our tests on five, that gap lay from 1.5 eV under the measured edge of absorption to 0.3 above it.", "The remaining notes are on the crystal's structure and ground state.", "The gap of a halide in r²SCAN is typically 25 to 35% too narrow, by our tests."], "structure": {"cell": {"a": 8.444, "c": 5.347}, "sites": [["Ca", "8h", 0.2028, 0.3992, 0], ["Mg", "2a", 0, 0, 0], ["F", "4d", 0, 0.5, 0.25], ["F", "16i", 0.0969, 0.1913, 0.2391]], "relaxed_in": "r²SCAN", "starting_structure": "a calculated one from the Alexandria database"}, "values": {"refractive_index_at_long_wavelengths": 1.46, "electronic_permittivity": 2.13, "refractive_index_at_589_nm": 1.47, "birefringence_at_long_wavelengths": 0.0, "birefringence_at_589_nm": 0.0, "abbe_number": 110, "onset_of_direct_absorption_at_1_per_μm_eV": 9.49, "onset_above_band_gap_eV": 0.35, "onset_of_direct_absorption_at_10_per_μm_eV": 9.93, "direct_absorption_at_589_nm_per_μm": 0, "efficiency_of_an_ideal_solar_cell_0.5_μm_thick_by_direct_absorption_percent": 0.0}, "ground_state": {"method": "r²SCAN", "program": "dft", "energy_above_hull_meV_per_atom": 55, "magnetic_order": "none"}, "notes_on_the_results": {"notes": ["Every transition is moved up by 1.40 eV, which makes the least direct gap 9.34 eV, as in HSE06. The band gap in HSE06 is 9.14 eV, and without phonons nothing is absorbed between the two.", "The transition across r²SCAN's least direct gap, at Γ, is forbidden or nearly so: its Kane energy 2|p|²/m is under 0.01 eV. The first transition at that point whose mean Kane energy is 1 eV or more lies 0.16 eV higher.", "Up to 16 eV, the mean ε₂, smoothed, has a peak of 4.1 at 12.8 eV."]}, "run_times": {"this_property": ["HSE06 single point with band energies (15 atoms, 45 k-points, bands at 4 k-points): 24 s on 16 vCPUs (AMD EPYC).", "r²SCAN single point with independent-particle optics, 2 runs (15 atoms, 96 k-points): 10 s (1 k-point for the optics, 55 empty bands) and 4.5 min (72 empty bands) on 4 vCPUs (AMD EPYC).", "Together these used 25 vCPU-minutes."]}}